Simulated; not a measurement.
{"formula": "Cr4TiTe8", "space_group": "P-3m1", "property": "orbital make-up of the electronic states", "method": {"name": "r²SCAN+rVV10, with Löwdin's projections of the states", "program": "our DFT code", "known_error": "In our tests on 61 crystals, our DFT code and VASP agreed within 0.05 eV on a centre and 1 point on a share nine times in ten, but another choice of orbitals often changes a share by 10 to 60% of itself, and typically moves a centre by 0.1 eV, or by 0.3 for an early metal's d and 0.7 for a metal's p."}, "notes": ["Our DFT code projects the states on free atoms' orbitals, made orthogonal by Löwdin's method, and our own script averages over energy, so counts and shares are approximate.", "A shell's centre is the mean energy of the middle 80% of its filled states, over all its element's atoms, and its marks are the means around their 10% and 90% points. Its count includes its share of the bonds, so a formally empty shell has one too.", "Energies are from the Fermi level, and states are counted down to −17 eV. A shell may have gaps between its marks, so its centre is a mean and needn't be a level. Weight in a distant band can pull a mark far out, and the centre too.", "Densities of states are of both spins, and are converged to about 5%, except beside narrow peaks and in dips. Those at the Fermi level are averaged over about 0.1 eV, so beside a steep edge they take in its tail.", "The rest of the states lies in shells that aren't named, such as most elements' outer s, or in no orbital, as between the atoms. Most metals' empty p shells aren't projected on, so their neighbours' counts and shares take in part of that weight.", "These states are calculated without spin–orbit coupling, which would split Te 5p.", "The remaining notes are on the crystal's structure and ground state.", "r²SCAN+rVV10 can give a metal moments that are too large, or that the real one lacks, and can choose the wrong order."], "structure": {"cell": {"a": 7.975, "c": 5.99}, "sites": [["Cr", "1a", 0, 0, 0], ["Cr", "3e", 0.5, 0, 0], ["Ti", "1b", 0, 0, 0.5], ["Te", "2d", "1/3", "2/3", 0.2437], ["Te", "6i", 0.1679, 0.8321, 0.7526]], "relaxed_in": "r²SCAN+rVV10", "starting_structure": "a calculated one, made by putting other elements into a structure from the Materials Project or the Crystallography Open Database and relaxing it with the learned potential PET-OMat"}, "values": {"filled_shells": {"Cr 3d": {"electrons_per_atom": 4.9, "centre_eV": -2.33, "lower_mark_eV": -4.4, "upper_mark_eV": -1.2}, "Ti 3d": {"electrons_per_atom": 2.8, "centre_eV": -2.49, "lower_mark_eV": -5.8, "upper_mark_eV": -0.6}, "Te 5s": {"electrons_per_atom": 1.8, "centre_eV": -11.4, "lower_mark_eV": -12.3, "upper_mark_eV": -8.8}, "Te 5p": {"electrons_per_atom": 4.4, "centre_eV": -3.03, "lower_mark_eV": -5.0, "upper_mark_eV": -1.1}}, "states_at_the_fermi_level_per_eV_per_atom": 0.21, "mean_states_per_eV_per_atom_in_ranges_from_the_fermi_level": {"−1.5 to 0 eV": 0.54, "−0.3 to 0 eV": 0.22, "0 to 0.3 eV": 0.41, "0 to 1.5 eV": 0.56}, "shares_at_the_fermi_level_percent": {"Te 5p": 50, "Ti 3d": 23, "Cr 3d": 21, "Te 5s": 2, "the rest": 4}, "states_at_the_fermi_level_per_eV_per_atom_of_its_element": {"Cr 3d": 0.14, "Ti 3d": 0.62, "Te 5s": 0.007, "Te 5p": 0.17}}, "ground_state": {"method": "r²SCAN+rVV10", "program": "our DFT code", "energy_above_hull_meV_per_atom": 15, "magnetic_order": "ferromagnetic"}, "notes_on_the_results": {"notes": ["Within 1.5 eV of the Fermi level the density of states, per eV and atom and averaged over about 0.1 eV, is highest (1.08) at −1.35 eV. Within 1.5 eV of the Fermi level it is lowest (0.21) at the Fermi level."]}, "run_times": {"this_property": ["Our DFT code, r²SCAN+rVV10 single point with density of states (13 atoms, 150 k-points, 1,100-point k-mesh for the density of states, spin-polarised): 93 s on 16 vCPUs (Intel Xeon)."]}}